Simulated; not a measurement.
{"formula": "Na2S2O3", "space_group": "P2_1/c", "property": "effective masses", "method": {"name": "r²SCAN without spin–orbit coupling or phonons, as the bare bands' conductivity masses, averaged over each edge's carriers at 300 K", "program": "The DFT code and BoltzTraP2 26.3.1"}, "notes": ["A carrier's mass is the harmonic mean over directions.", "The distance to the next band is the least at one k-point, among the states within 0.1 eV of the edge.", "Values are capped at 50 mₑ. A heavier mass is only rough, and the interpolation's noise can make it far too light.", "Coordinates of k are in the reciprocal axes of the conventional cell.", "The remaining notes are on the crystal's structure and ground state.", "The gap in r²SCAN is typically 20 to 30% too narrow, by our tests."], "caution": "Some of these results are doubtful; see the notes after them.", "structure": {"cell": {"a": 8.48, "b": 8.077, "c": 6.4, "beta": 96.81}, "sites": [["Na", "4e", 0.0464, 0.1967, 0.1236], ["Na", "4e", 0.4177, 0.6261, 0.7046], ["S", "4e", 0.2331, 0.5479, 0.2044], ["S", "4e", 0.2883, 0.1047, 0.4753], ["O", "4e", 0.1182, 0.0372, 0.824], ["O", "4e", 0.1634, 0.7041, 0.1163], ["O", "4e", 0.3834, 0.5857, 0.3394]], "relaxed_in": "r²SCAN", "starting_structure": "a measured one from the Crystallography Open Database"}, "values": {"electron_mass_mₑ": 3.0, "electron_masses_by_direction_mₑ": {"along b": 2.2, "at 9° from c": 2.4, "at 9° from the normal to the bc plane": 7.5}, "electron_density_of_states_mass_mₑ": 3.8, "effective_density_of_conduction_states_at_300_K_per_cm3": 1.9e+20, "conduction_bottom_at": "Γ", "distance_to_the_next_conduction_band_eV": 0.0, "hole_mass_mₑ": 17, "hole_masses_by_direction_mₑ": {"at 15° from a": 7.3, "at 15° from the normal to the ab plane": 38, "along b": "over 50"}, "hole_density_of_states_mass_mₑ": 20, "effective_density_of_valence_states_at_300_K_per_cm3": 2.2e+21, "valence_top_at": "zone-boundary point k = (0.5, 0.5, −0.5)", "distance_to_the_next_valence_band_eV": 0.0}, "ground_state": {"method": "r²SCAN", "program": "dft", "energy_above_hull_meV_per_atom": 44, "magnetic_order": "none"}, "notes_on_the_results": {"notes": ["Holes, whose edge lies at the zone-boundary point k = (0.5, 0.5, −0.5): 7.27 mₑ at 15° from a, 38.3 at 15° from the normal to the ab plane and 95 along b, with a harmonic mean of 17.2. Their density-of-states mass, with all bands and valleys, is 19.9 mₑ. Two bands meet at the edge."], "on_the_method": {"known_error": "We have no test on bands as narrow as its electrons' and holes', whose masses depend strongly on the functional, and whose real carriers often hop as small polarons."}}, "run_times": {"this_property": ["r²SCAN single point with band energies, 6 runs (28 atoms, 24 k-points): from 11 s (bands at 40 k-points) to 35 s (bands at 320 k-points) on 16 vCPUs (AMD EPYC), summing to 2.5 min.", "r²SCAN single point with band energies (28 atoms, 24 k-points, bands at 1 k-point): 12 s on 4 vCPUs (AMD EPYC).", "BoltzTraP2, band interpolation and Boltzmann transport (28 atoms, 12 bands, 573 irreducible k-points): 17 s on 4 vCPUs (AMD EPYC).", "Together these used 42 vCPU-minutes."]}}